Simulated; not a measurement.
{"formula": "Cu2ZnGeSe4", "space_group": "I-4", "property": "the gap and the moments in a hybrid functional", "method": {"name": "a hybrid functional, starting from the crystal as relaxed in r²SCAN", "program": "dft", "settings": {"hybrid": "PBE0"}, "run_in": "PBE0", "as_run": ["The DFT code calculated the crystal as relaxed in r²SCAN, with no atom moved, in PBE0, which has 25% exact exchange at every range, with the rest of exchange and correlation from PBE."], "in_general": "Bands and any moments are made self-consistent in the hybrid from the ground state's magnetic order, with atoms held and without spin–orbit coupling. The less a crystal screens, the more exact exchange it needs. In our tests against 125 nonmagnetic solids' measured gaps, HSE06 was mostly nearer where PBE0 gave under 5 eV, which averaged 0.5 too wide. PBE0 was nearer above. Beyond 6.5 eV both fell short. The DFT code gives the levels and the moments, and our own scripts find the band edges among them."}, "notes": ["The DFT code calculated the crystal as relaxed in r²SCAN, with no atom moved, in PBE0, which has 25% exact exchange at every range, with the rest of exchange and correlation from PBE."], "values": {"band_gap_by_PBE0_in_eV": 1.66}, "structure": {"cell": {"a": 5.599, "c": 11.109}, "sites": [["Cu", "2a", 0, 0, 0], ["Cu", "2c", 0, 0.5, 0.25], ["Zn", "2b", 0, 0, 0.5], ["Ge", "2d", 0, 0.5, 0.75], ["Se", "8g", 0.2462, 0.2452, 0.1256]], "relaxed_in": "r²SCAN", "starting_structure": "a calculated one from the Open Quantum Materials Database"}, "notes_on_the_results": {"notes": ["Band gap (PBE0): 1.66 eV, direct, at Γ. r²SCAN's own gap is 0.31 eV, and direct."]}, "run_times": {"this_calculation": ["PBE0 single point (8 atoms, 5×5×5 k-mesh): 34 s on 16 vCPUs (AMD EPYC).", "PBE0 single point with band energies (8 atoms, 5×5×5 k-mesh, bands at 1 k-point): 37 s on 16 vCPUs (AMD EPYC).", "Together these used 19 vCPU-minutes."]}}